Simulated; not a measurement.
{"material": "ZnO with Mg on 66.7% of the cation sites, as a (0001) film at +2% biaxial strain", "wanted": "its permittivity, stiffness and piezoelectric constants", "series": ["ZnO with n Mg on cation sites, in a cell of 48 formula units, as a film at +2% strain: the number n changes", "ZnO with 32 Mg on cation sites, in a cell of 48 formula units, as a film: the strain changes"], "method": "Plane-wave PAW DFT in our DFT code, at 0 K, in a neutral periodic cell of 48 formula units, Mg32Zn16O48, with a smooth cutoff centred at 570 eV (510 in HSE06). Structures were searched with the learned potential PET-MAD, and relaxed on the forces of r²SCAN+rVV10. The cations are in one fixed quasi-random arrangement. The film is a bulk cell with no surfaces, whose plane is held at this strain from the same composition's stress-free wurtzite phase (positive is tensile). Its height is free. Values in r²SCAN, PBEsol and LDA are each relaxed again in that functional, on its own lattice. Gaps are between the last filled and the first empty level on four k-points that include Γ, after a search for lower electronic states, and HSE06's are on the r²SCAN+rVV10 structures. Optical permittivities and Born charges are by perturbation theory, on k-points that our DFT code refines. The ions' harmonic response, the stiffness and the Berry phases are by finite differences on a shifted 2×2×2 k-mesh.", "definitions": "Permittivities are relative and at fixed strain, stiffnesses are at fixed field, and piezoelectric constants are the proper ones. All are those of one domain, with no part from moving walls, hopping defects or a change of phase. Axis 3 is c, from a cation to the anion that it bonds along c, and the tensors are averaged about it. d33f = e33/C33 and e31f = e31 − e33·C13/C33 are a clamped film's, kt² = e33²/(e33² + ε₀·ε33·C33), and the sound speed is the longitudinal one at open circuit. Stiffnesses are the slopes of the stress in the strained state, and C13 is that of σ3. The effective polar frequency is that at which one vibration with all the Born charges' strength would give the ions' part of the permittivity. The shifts are means along axis 3, for a field or a strain along it, and linearity is tested only there. Coordinations are Hoppe's effective ones.", "known_errors": ["Mean errors of r²SCAN+rVV10 against measurements at room temperature, with marks that were set beforehand: undoped wurtzites' stiffness, 5% on 15 values (mark 10%); undoped wurtzites' piezoelectric constants, 17% on 6 values (mark 20%); undoped wurtzites' static permittivity, 8% on 5 values (mark 15%); d33 in wurtzite alloys other than AlScN, 57% on 4 values (mark 30%), which misses; their gain in d33, 37% on 6 changes with doping (mark 50%); wurtzites' optical permittivity, 12% on 11 values (mark 10%) and 37% on 5 changes with doping (mark 50%), which misses.", "For ZnO and its alloys alone, the sizes were off by these amounts: static permittivity +12 to +18% (2 values); constants e +9 to +43% (3 values); constants d +71 to +122% (2 values); stiffness −19 to +14% (5 values); optical permittivity +13 to +20% (7 values).", "Most alloys' measured values are films' or resonators', and laboratories differ by up to about half, so that error may not all be the method's. Strained films, GaN's piezoelectric constants and hosts other than AlN, GaN and ZnO weren't checked against measurements.", "Against denser k-meshes, in three alloys, the semilocal permittivities, stiffnesses and e33 moved by 0.2% at most, and the shears' e by under 2%.", "In 8 polar cells VASP, along our DFT code's patterns of shifts, differed on average by 12.6% in the ions' part of ε33, 1.2% in e33 and 0.3% in C33.", "In 12 nitride alloys, the standard deviation between two or three quasi-random arrangements was 0 to 8% in e33, 1 to 12% in d33f and 0 to 5% in ε33."], "phases": {"wurtzite": {"static_permittivity_33": {"r²SCAN+rVV10": 8.44, "r²SCAN": 8.34, "PBEsol": 9.03, "LDA": 8.7}, "static_permittivity_11": {"r²SCAN+rVV10": 6.29, "r²SCAN": 6.39, "PBEsol": 6.84, "LDA": 6.49}, "optical_permittivity_33": {"r²SCAN+rVV10": 3.28, "r²SCAN": 3.26, "PBEsol": 3.61, "LDA": 3.54}, "optical_permittivity_11": {"r²SCAN+rVV10": 3.2, "r²SCAN": 3.18, "PBEsol": 3.5, "LDA": 3.43}, "e33_C_per_m2": {"r²SCAN+rVV10": 2.35, "r²SCAN": 2.19, "PBEsol": 2.24, "LDA": 2.41}, "e31_C_per_m2": {"r²SCAN+rVV10": -0.68, "r²SCAN": -0.63, "PBEsol": -0.65, "LDA": -0.71}, "e15_C_per_m2": {"r²SCAN+rVV10": -0.33, "r²SCAN": -0.32, "PBEsol": -0.33, "LDA": -0.35}, "d33f_pm_per_V": {"r²SCAN+rVV10": 24.63, "r²SCAN": 20.8, "PBEsol": 23.32, "LDA": 25.41}, "e31f_C_per_m2": {"r²SCAN+rVV10": -3.35, "r²SCAN": -2.77, "PBEsol": -2.97, "LDA": -3.56}, "thickness_coupling_kt2_percent": {"r²SCAN+rVV10": 43.6, "r²SCAN": 38.1, "PBEsol": 39.5, "LDA": 44.3}, "C33_GPa": {"r²SCAN+rVV10": 95, "r²SCAN": 105, "PBEsol": 96, "LDA": 95}, "C11_GPa": {"r²SCAN+rVV10": 199, "r²SCAN": 197, "PBEsol": 187, "LDA": 203}, "C12_GPa": {"r²SCAN+rVV10": 111, "r²SCAN": 105, "PBEsol": 102, "LDA": 116}, "C13_GPa": {"r²SCAN+rVV10": 108, "r²SCAN": 103, "PBEsol": 100, "LDA": 112}, "C44_GPa": {"r²SCAN+rVV10": 61, "r²SCAN": 60, "PBEsol": 56, "LDA": 59}, "sound_speed_along_c_km_per_s": {"r²SCAN+rVV10": 6.67, "r²SCAN": 6.73, "PBEsol": 6.51, "LDA": 6.61}, "gap_eV": {"r²SCAN+rVV10": 2.85, "r²SCAN": 2.87, "PBEsol": 2.2, "LDA": 2.36, "HSE06": 4.02}, "lattice_constants_A": {"r²SCAN+rVV10": [3.322, 4.939], "r²SCAN": [3.328, 4.974], "PBEsol": [3.332, 4.97], "LDA": [3.293, 4.894]}, "what_explains_them_in_r²SCAN+rVV10": {"c_over_a": 1.487, "mean_u": 0.4036, "least_and_most_buckling_of_a_column_A": [0.47, 0.48], "volume_per_cation_site_A3": 23.61, "density_g_per_cm3": 3.798, "by_element": {"Mg": {"coordination": 4.0, "bond_A": 1.978, "bader_charge_e": 1.73, "born_charge_11_33_e": [1.84, 1.98], "shift_against_O_pm_per_MV_per_cm": 0.34, "shift_against_O_pm_per_percent_of_strain": 2.03}, "Zn": {"coordination": 4.0, "bond_A": 1.987, "bader_charge_e": 1.27, "born_charge_11_33_e": [1.97, 2.0], "shift_against_O_pm_per_MV_per_cm": 0.33, "shift_against_O_pm_per_percent_of_strain": 1.54}, "O": {"coordination": 4.0, "bond_A": 1.981, "bader_charge_e": -1.58, "born_charge_11_33_e": [-1.89, -1.98]}}, "mean_stress_in_the_plane_GPa": 2.9, "effective_polar_frequency_11_33_per_cm": [477, 389], "ions'_part_of_the_permittivity_33": {"linear": 5.16, "between fields of ±1 MV/cm": 5.17}, "with_the_ions_clamped": {"e33_C_per_m2": -0.19, "C33_GPa": 240}, "ions'_part_of_e33_C_per_m2": {"linear": 2.54, "between strains of ±0.5%": 2.54}}}}, "changes": {"from": "ZnO with Mg on 66.7% of the cation sites, as a (0001) film at 0% biaxial strain", "the wurtzite phase's static permittivity along c": {"r²SCAN+rVV10": 1.08, "r²SCAN": 0.94, "PBEsol": 1.08, "LDA": 1.14, "methods_agree_on_the_sign": "yes"}, "the wurtzite phase's e33, in C/m²": {"r²SCAN+rVV10": 0.69, "r²SCAN": 0.59, "PBEsol": 0.63, "LDA": 0.71, "methods_agree_on_the_sign": "yes"}, "the wurtzite phase's d33 with its plane clamped, in pm/V": {"r²SCAN+rVV10": 14.54, "r²SCAN": 11.24, "PBEsol": 13.03, "LDA": 15.18, "methods_agree_on_the_sign": "yes"}, "the wurtzite phase's thickness coupling kt², in %": {"r²SCAN+rVV10": 23.2, "r²SCAN": 19.2, "PBEsol": 20.4, "LDA": 23.7, "methods_agree_on_the_sign": "yes"}, "the wurtzite phase's C33, in GPa": {"r²SCAN+rVV10": -69, "r²SCAN": -62, "PBEsol": -61, "LDA": -71, "methods_agree_on_the_sign": "yes"}}, "r²SCAN+rVV10_structure_of_the_wurtzite_phase": {"cell_A": [[9.967, 0.0, 0.0], [0.0, 11.509, 0.0], [0.0, 0.0, 9.879]], "fractional_positions": {"Mg": "0.9981 0.9994 0.0010; 0.9993 0.1679 0.2503; 0.1669 0.4167 0.2464; 0.0006 0.0007 0.5000; 0.9993 0.1688 0.7488; 0.9997 0.5007 0.9981; 0.1661 0.7495 0.0004; 0.1657 0.9159 0.2503; 0.9993 0.4979 0.5011; 0.1655 0.7500 0.4995; 0.1656 0.9175 0.7513; 0.3340 0.9993 0.0011; 0.5004 0.2507 0.9979; 0.3347 0.1680 0.2504; 0.4999 0.4149 0.2511; 0.3323 0.0007 0.4997; 0.3325 0.1665 0.7490; 0.5022 0.4175 0.7495; 0.3350 0.5008 0.0006; 0.4984 0.7514 0.9998; 0.3333 0.6660 0.2519; 0.3321 0.4984 0.5007; 0.5022 0.7487 0.5003; 0.3325 0.6659 0.7501; 0.4991 0.9171 0.7476; 0.6674 0.9970 0.9975; 0.6661 0.1659 0.2470; 0.8335 0.4162 0.2467; 0.8357 0.7508 0.9961; 0.6685 0.6686 0.2469; 0.6690 0.4999 0.4969; 0.8346 0.9177 0.7463", "Zn": "0.1674 0.2487 0.0009; 0.1664 0.2532 0.4992; 0.1683 0.4155 0.7534; 0.9993 0.6663 0.2503; 0.0014 0.6662 0.7497; 0.5013 0.2504 0.5029; 0.5008 0.9166 0.2525; 0.8335 0.2492 0.0008; 0.6660 0.0015 0.5017; 0.8322 0.2519 0.4991; 0.6676 0.1674 0.7522; 0.8309 0.4176 0.7526; 0.6646 0.5000 0.0038; 0.8329 0.9158 0.2528; 0.8319 0.7471 0.5014; 0.6659 0.6653 0.7533", "O": "0.9996 0.0008 0.2028; 0.1669 0.2493 0.2030; 0.9997 0.1670 0.4517; 0.1661 0.4184 0.4473; 0.0007 0.0019 0.7009; 0.1667 0.2504 0.7016; 0.0001 0.1660 0.9502; 0.1676 0.4171 0.9564; 0.9998 0.4997 0.1990; 0.1676 0.7497 0.2023; 0.9996 0.6651 0.4532; 0.1663 0.9167 0.4513; 0.0003 0.4983 0.7028; 0.1674 0.7511 0.7010; 0.0011 0.6662 0.9512; 0.1661 0.9167 0.9535; 0.3329 0.0005 0.2032; 0.5001 0.2500 0.1982; 0.3339 0.1674 0.4522; 0.5003 0.4170 0.4529; 0.3319 0.0001 0.7010; 0.5000 0.2504 0.7061; 0.3343 0.1657 0.9505; 0.4999 0.4171 0.9501; 0.3348 0.4999 0.2019; 0.4992 0.7499 0.2017; 0.3336 0.6661 0.4536; 0.4994 0.9164 0.4565; 0.3342 0.4995 0.7021; 0.4996 0.7493 0.7018; 0.3328 0.6668 0.9514; 0.4993 0.9166 0.9481; 0.6669 0.9988 0.1989; 0.8331 0.2496 0.2024; 0.6662 0.1667 0.4480; 0.8342 0.4171 0.4473; 0.6666 0.0007 0.7046; 0.8324 0.2515 0.7015; 0.6665 0.1652 0.9555; 0.8322 0.4171 0.9552; 0.6658 0.5002 0.2067; 0.8346 0.7509 0.1971; 0.6667 0.6662 0.4472; 0.8332 0.9160 0.4567; 0.6670 0.5007 0.6976; 0.8328 0.7494 0.7050; 0.6663 0.6673 0.9568; 0.8342 0.9165 0.9466"}}, "run_times": ["one phase's search with PET-MAD, and its r²SCAN+rVV10 relaxations in our DFT code (96 atoms): 117 s on 4 vCPUs (AMD EPYC).", "one phase's search with PET-MAD, and its r²SCAN+rVV10 relaxations in our DFT code (96 atoms): 112 s on 8 vCPUs (AMD EPYC).", "one phase's r²SCAN+rVV10 relaxations in our DFT code as a clamped film, with starts and steps from PET-MAD (96 atoms): 126 s on 8 vCPUs (AMD EPYC).", "r²SCAN+rVV10 relaxations and responses to fields and strains, for 1 phase, in our DFT code (96 atoms): 90 s on one H200.", "the phases relaxed again in r²SCAN, in our DFT code, with steps from PET-MAD (96 atoms): 63 s on 8 vCPUs (AMD EPYC).", "r²SCAN relaxations and responses to fields and strains, for 1 phase, in our DFT code (96 atoms): 57 s on one H200.", "the phases relaxed again in PBEsol, in our DFT code, with steps from PET-MAD (96 atoms): 74 s on 8 vCPUs (AMD EPYC).", "PBEsol relaxations and responses to fields and strains, for 1 phase, in our DFT code (96 atoms): 62 s on one H200.", "the phases relaxed again in LDA, in our DFT code, with steps from PET-MAD (96 atoms): 92 s on 8 vCPUs (AMD EPYC).", "LDA relaxations and responses to fields and strains, for 1 phase, in our DFT code (96 atoms): 51 s on one H200.", "HSE06 single points in our DFT code, with a search for lower electronic states (96 atoms): 12 s on one H200."]}